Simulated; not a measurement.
{"formula": "Cr2N", "space_group": "P-31m", "property": "relaxed structure and ground state", "method": {"name": "vdW-DF2", "program": "VASP 6.6.1", "in_general": "The crystal is relaxed with density functional theory in VASP, a plane-wave PAW code, using vdW-DF2, a nonlocal van der Waals functional, with spin. DFT starts from a learned potential's guess (PET-MAD or PET-OMat) where that lies near the starting structure, and from the starting structure too where the guess goes far. A few collinear magnetic orders are tried wherever a moment survives, and the relaxation keeps the starting symmetry unless such an order lowers it. All this is at 0 K, for perfectly ordered crystals, without zero-point energy, spin–orbit coupling or a Hubbard U. VASP gives the energies, forces and stresses, and our own optimiser moves the atoms and the cell, with the stress corrected for the finite cutoff.", "caveats": ["This functional's exchange is a GGA's, which makes a magnetic insulator's gap far too narrow, or closes it. In our test rev-vdW-DF2 gave NiCl₂ 1.0 eV, where HSE06 gave 4.2."]}, "notes": ["This functional's exchange is a GGA's, which makes a magnetic insulator's gap far too narrow, or closes it. In our test rev-vdW-DF2 gave NiCl₂ 1.0 eV, where HSE06 gave 4.2."], "values": {"volume_Å3_per_atom": 10.58, "density_g_per_cm3": 6.17, "formation_energy_eV_per_atom": -0.301, "band_gap_eV": 0.0, "magnetic_order": "antiferromagnetic", "net_spin_moment_μB_per_formula_unit": 0.0, "largest_atomic_spin_moment_μB": 1.34}, "structure": {"cell": {"a": 4.893, "c": 4.594}, "sites": [["Cr", "6k", 0.3363, 0, 0.2428], ["N", "1a", 0, 0, 0], ["N", "2d", "1/3", "2/3", 0.5]], "relaxed_in": "vdW-DF2", "starting_structure": "a measured one from the Crystallography Open Database", "before_relaxation": {"space_group": "P-31m", "cell": {"a": 4.811, "c": 4.477}, "sites": [["Cr", "6k", 0.333, 0, 0.2491], ["N", "1a", 0, 0, 0], ["N", "2d", "1/3", "2/3", 0.5]]}}, "measured": ["Measured at an unlisted temperature: a = 4.811 Å and c = 4.477 Å (Cabana et al., Inorganic Chemistry, 2004; COD 4311894). The relaxed volume is 6.1% larger. In the measured cell, the relaxed fractional coordinates put every atom within 0.04 Å of its measured place."], "notes_on_the_results": {"notes": ["Relaxed Cr₂N: space group P-31m, 9 atoms in the primitive cell, 10.58 Å³ per atom, 6.17 g/cm³", "Neighbours: Cr has 3 N (1 at 1.99 and 2 at 2.01 Å) and 12 Cr at 2.75 to 2.88 Å. N1 has 6 Cr at 1.99 Å [NCr₆ octahedron]. N2 has 6 Cr at 2.01 Å [NCr₆ octahedron].", "Formation energy: −0.301 eV per atom, from antiferromagnetic bcc Cr (space group Im-3m) and N₂ molecules.", "Magnetism: antiferromagnetic, with no net moment. Spins are opposed in 2/3 of the Cr–Cr pairs at 2.75 Å and in 2/3 at 2.77 Å. The spins form alternating (100) layers, 1.4 Å apart. The pairs that N bridges at over 140° are Cr–N–Cr at 3.98 Å (180°) and 4.02 Å (179°), all parallel. The moments within atomic spheres, whose radii are about 0.4 of each atom's shortest bond and so grow with it, are Cr ±1.34 and ±1.16; N1 ±0.06; N2 ±0.05 μB.", "This is the lowest state found from 28 collinear starts. On one structure close to the final one, rougher runs with fewer k-points give the states these energies in meV per Cr, by the share of Cr–Cr pairs that are opposed: this order (2/3 at 2.75 Å, 2/3 at 2.77 Å, 2/3 at 2.85 Å, none at 3.98 Å and none at 4.02 Å), −50; none at 2.75 Å, 2/3 at 2.77 Å, 4/9 at 2.85 Å, none at 3.98 Å and 2/3 at 4.02 Å (0.8 to 1.1 μB on Cr), −21; all at 2.75 Å, 1/3 at 2.77 Å, 7/9 at 2.85 Å, all at 3.98 Å and 1/3 at 4.02 Å (0.9 μB on Cr), −4.9; all at 2.75 Å, all at 2.77 Å, none at 2.85 Å, all at 3.98 Å and none at 4.02 Å (0.8 μB on Cr), −2.2; parallel (0.5 μB on Cr), 0. With each relaxed and with the full k-points, this state lies 41 meV per Cr below the state without moments. The list leaves out further states, from +3.7 up.", "This order strains the crystal by up to 1.0% and shifts atoms by up to 0.07 Å, which is averaged out in the structure above.", "Band gap (vdW-DF2): none, so it is a metal. The density of states at the Fermi level, averaged over about 0.1 eV, is 0.72 per eV per atom."]}, "run_times": {"this_calculation": ["VASP, vdW-DF2 single point, 26 runs (9 atoms): from 45 s (7×7×7 k-mesh, light settings) to 14 min (300 k-points, spin-polarised, light settings) on 16 vCPUs, summing to 91 min.", "VASP, vdW-DF2 single point, 12 runs (18 atoms): from 5.1 min (162 k-points, spin-polarised, light settings) to 32 min (192 k-points, spin-polarised, light settings) on 32 vCPUs, summing to 2.3 h.", "The learned potential PET-OMat, finite-difference Hessian to precondition DFT's relaxation, 9 runs: from 8 s to 11 s (both of those: 9 atoms) on 4 vCPUs, summing to 84 s.", "VASP, vdW-DF2 relaxation, 8 runs (9 atoms): from 6.2 min (216 k-points, 4 steps) to 43 min (252 k-points, spin-polarised, 9 steps) on 16 vCPUs, summing to 3.6 h.", "VASP, vdW-DF2 relaxation (18 atoms, 108 k-points, spin-polarised, 7 steps): 40 min on 32 vCPUs (AMD EPYC).", "VASP, vdW-DF2 single point with band energies (18 atoms, 240 k-points, bands at 205 k-points, spin-polarised): 69 min on 32 vCPUs (AMD EPYC).", "Together these used 213 vCPU-hours."]}}